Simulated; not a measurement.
{"material": "amorphous Al₄₆Ba₂₀Mg₁₉Si₁₅ oxynitride with 16% N", "nominal_atomic_percent": {"Al": 20.2, "Ba": 8.78, "Mg": 8.34, "N": 8.98, "O": 47.12, "Si": 6.59}, "how_its_cells_were_made": "The learned potential PET-MAD-S 1.6 cooled 6 melts of about 101 atoms (starting temperature 3300 to 4200 K) at 72 to 91 K/ps, with its pressure corrected to DFT's, to 45% of their starting temperature, and then to 300 K in a few ps. VASP, in r²SCAN+rVV10 without spin, then relaxed each glass's atoms and volume at 0 K. Springs kept the hot anions from pairing. So fast a quench leaves more disorder than a real glass has, and the composition may really crystallise or unmix.", "cell": "Number 4 of 6. One cell's values scatter about the glass's.", "atoms_in_the_cell": {"Al": 21, "Ba": 9, "Mg": 9, "N": 9, "O": 48, "Si": 6}, "structure": {"method": "A learned potential's quench, last relaxed in r²SCAN+rVV10 by our DFT code.", "cubic_cell_side_angstrom": 11.247, "positions_angstrom": {"Al": [[10.13, 1.37, 0.92], [4.3, 1.21, 3.29], [3.22, 0.6, 6.49], [0.94, 9.01, 4.72], [9.66, 6.74, 10.77], [3.0, 4.83, 5.85], [3.24, 7.34, 4.04], [6.98, 9.84, 9.68], [2.6, 2.62, 0.77], [0.73, 6.59, 2.98], [0.27, 3.55, 2.47], [7.56, 5.05, 9.36], [0.16, 11.22, 5.82], [8.4, 3.94, 0.56], [6.48, 3.52, 2.57], [9.61, 6.81, 7.72], [5.12, 4.7, 0.35], [4.91, 9.57, 7.24], [5.24, 9.53, 3.72], [7.12, 10.93, 5.76], [0.95, 2.63, 5.56]], "Ba": [[6.14, 6.52, 5.96], [8.97, 8.71, 4.24], [1.57, 10.73, 1.82], [8.85, 2.52, 6.37], [2.02, 7.98, 7.89], [4.93, 0.67, 11.17], [0.84, 0.24, 9.23], [6.36, 7.39, 1.44], [4.38, 3.94, 8.78]], "Mg": [[5.17, 2.39, 5.87], [9.11, 10.22, 0.34], [0.4, 4.87, 11.08], [5.47, 7.1, 9.36], [10.01, 0.74, 3.54], [10.62, 5.73, 5.35], [3.16, 4.28, 2.88], [7.3, 0.2, 2.74], [8.24, 1.08, 9.79]], "N": [[9.33, 2.58, 11.0], [8.2, 3.92, 2.47], [10.8, 5.08, 3.24], [0.19, 3.87, 9.31], [9.65, 5.36, 0.71], [11.24, 1.85, 2.26], [6.64, 1.21, 6.59], [6.87, 4.52, 11.02], [5.71, 10.57, 8.56]], "O": [[5.61, 9.9, 5.48], [2.42, 8.87, 3.87], [2.08, 3.74, 4.72], [6.29, 5.58, 8.33], [0.95, 9.68, 6.31], [9.92, 8.42, 0.1], [5.14, 4.6, 2.2], [5.97, 1.89, 2.96], [4.88, 7.8, 3.67], [3.1, 6.55, 5.61], [0.25, 6.74, 10.47], [8.73, 3.92, 8.69], [10.88, 1.59, 5.06], [3.32, 10.26, 7.11], [1.56, 1.2, 6.49], [7.31, 10.94, 11.05], [7.94, 9.55, 6.58], [4.03, 3.33, 0.01], [9.0, 0.31, 1.87], [3.91, 1.22, 4.98], [8.46, 6.65, 2.92], [11.17, 10.38, 4.12], [4.76, 7.92, 7.72], [4.65, 4.22, 5.89], [8.92, 6.32, 6.19], [1.53, 4.02, 1.26], [8.59, 10.34, 9.02], [9.86, 1.67, 8.62], [0.62, 7.78, 1.69], [8.21, 0.22, 4.49], [4.4, 10.81, 2.75], [10.04, 11.03, 6.9], [0.18, 7.41, 4.5], [1.35, 9.19, 10.72], [4.26, 1.56, 7.63], [6.8, 9.56, 2.9], [6.38, 1.85, 9.27], [2.35, 1.15, 11.14], [3.24, 2.26, 2.4], [8.81, 6.43, 9.29], [10.04, 8.49, 7.82], [11.24, 3.85, 6.45], [6.68, 8.28, 10.29], [4.53, 6.12, 10.78], [0.0, 6.09, 7.55], [2.43, 6.12, 3.04], [10.68, 0.03, 11.2], [2.21, 4.67, 7.48]], "Si": [[9.19, 9.84, 7.58], [5.82, 0.94, 8.04], [9.92, 3.06, 9.44], [9.25, 5.33, 2.43], [0.59, 4.58, 7.82], [0.37, 8.13, 0.12]]}}, "density": {"method": "The volume that VASP's r²SCAN+rVV10 gave after the learned potential's quench.", "known_error": "It was 4% from the measured density (root mean square) in 45 oxide glasses and dense films.", "g_per_cm3": 3.6}, "thermal_conductivity": {"method": "Calculated by the harmonic theory of Allen and Feldman, in r²SCAN+rVV10 without spin, by our plane-wave PAW DFT code. That relaxed the cell's atoms again at its volume, to 0.003 eV/Å, and found its force constants by perturbation theory, at 500 eV and Γ. They were interpolated to 4×4×4 wavevectors, with the long-ranged forces of the Born charges. A mode's diffusivity sums its couplings to the others by the heat flux, and we gave that sum's delta function a Gaussian's standard deviation of 1.3 meV, which is four spacings of the lower half of the modes. The modes have Bose–Einstein statistics, and the structure is frozen at every temperature. Anharmonicity, the long free paths of sound waves, any electrons' heat and a film's interfaces are left out.", "known_error": "It usually reads low, and it failed its check on films. For about 55 bulk oxide glasses at room temperature, it gave a median 0.8 of the measured value, and 0.65 to 1.1 for eight in ten. About a quarter of those were measured as diffusivities, which we multiplied by our own heat capacities. For 19 oxide and nitride films the median was 0.8 too, but that range was 0.5 to 1.6, and it predicted the changes between one laboratory's films no better than assuming none. In–Zn and In–Ga–Zn oxides read 0.45 to 0.75, and no oxide of Hf or Zr could be checked. Other temperatures are nearly unchecked, and the cold values can be much lower still, as Si₃N₄'s was at 100 K.", "at_300_k_w_per_m_k": 0.776, "along_x_y_and_z_at_300_k_w_per_m_k": [0.766, 0.86, 0.701], "by_temperature_w_per_m_k": {"100 K": 0.361, "150 K": 0.524, "200 K": 0.638, "250 K": 0.718, "300 K": 0.776, "400 K": 0.849, "500 K": 0.891, "600 K": 0.916}}, "dielectric_response": {"method": "Perturbation theory in r²SCAN+rVV10 by our DFT code, on a shifted 2×2×2 mesh, with the ions' part from the harmonic modes at Γ. One soft mode can dominate that part in a cell.", "known_error": "These weren't themselves checked against measurements. In 356 oxide cells both constants were a median 2% above those of a method in VASP, whose static constant erred by about 25% against measured oxides. That one was 1.6 to 1.8 times too high for five of nine films with much La or Zr, and only 0.4 to 0.6 of the four highest measured constants, those of Nb₂O₅, SrTa₂O₆, LaLuO₃ and a bismuth borate.", "electronic_dielectric_constant": 3.04, "static_dielectric_constant": 9.2, "mean_born_charges_e": {"Al": 2.5, "Ba": 2.65, "Mg": 1.96, "N": -2.16, "O": -1.91, "Si": 2.85}}, "run_times": ["r²SCAN+rVV10 relaxation, perturbation theory with a field and Allen–Feldman sums in our DFT code (102 atoms): 463 s on 16 vCPUs (AMD EPYC)."]}